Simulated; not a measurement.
{"formula": "Y2Pd3CuSn4", "space_group": "P-4m2", "property": "Mössbauer parameters", "of": {"nucleus": "119Sn"}, "method": {"name": "r²SCAN", "program": "dft", "known_error": "In our tests its isomer shifts missed 27 measured ones by 0.12 mm/s on average, and its splittings were typically a quarter off, and too large for tin(II)."}, "notes": ["The parameters are for atoms at rest. Velocities are for the γ ray of 23.87 keV. The splitting has the sign of eQVzz, for the excited level's tabulated quadrupole moment Q of −132 mb (Stone, IAEA, INDC(NDS)-0833, 2021). A site's number counts its element's sites in the structure's order.", "The isomer shift is against CaSnO₃ or SnO₂, from the density at the nucleus by a straight line that is fitted to the measured shifts of 27 sites. How well it ranks similar crystals hasn't been tested.", "Spin–orbit coupling is left out, which can move the gradients at and beside Sn. In our tests it moved some heavy elements' by next to nothing, and Bi's in Bi₂Se₃ by over half."], "structure": {"cell": {"a": 4.395, "c": 11.033}, "sites": [["Y", "2g", 0, 0.5, 0.2329], ["Pd", "1a", 0, 0, 0], ["Pd", "2g", 0, 0.5, 0.6382], ["Cu", "1b", 0.5, 0.5, 0], ["Sn", "1c", 0.5, 0.5, 0.5], ["Sn", "1d", 0, 0, 0.5], ["Sn", "2g", 0, 0.5, 0.8713]], "relaxed_in": "r²SCAN", "starting_structure": "a guess, made by putting other elements into a known structure and scaling its cell"}, "values": {"sites": {"Sn1": {"isomer_shift_mm_per_s": 1.67, "quadrupole_splitting_mm_per_s": 0.86, "Vzz_1e21_V_per_m2": -10.3, "asymmetry": 0, "Vzz_axis": "along c"}, "Sn2": {"isomer_shift_mm_per_s": 1.69, "quadrupole_splitting_mm_per_s": 0.81, "Vzz_1e21_V_per_m2": -9.73, "asymmetry": 0, "Vzz_axis": "along c"}, "Sn3": {"isomer_shift_mm_per_s": 1.62, "quadrupole_splitting_mm_per_s": 0.18, "Vzz_1e21_V_per_m2": -2.2, "asymmetry": 0.31, "Vzz_axis": "at right angles to c"}}, "mean_isomer_shift_mm_per_s": 1.65}, "ground_state": {"method": "r²SCAN", "program": "dft", "energy_above_hull_meV_per_atom": 52, "magnetic_order": "none"}, "notes_on_the_results": {"notes": ["At Sn3, a coarser mesh of k-points changes the quadrupole splitting by 0.01 mm/s.", "By Löwdin's projections, Sn1's valence shell holds 1.34 s and 2.84 p electrons, of which the p orbital along the axis of Vzz holds 1.10 electrons, and the two across it 0.87 each on average; Sn2's valence shell holds 1.35 s and 2.84 p electrons, of which the p orbital along the axis of Vzz holds 1.10 electrons, and the two across it 0.87 each on average; Sn3's valence shell holds 1.38 s and 3.19 p electrons, of which the p orbital along the axis of Vzz holds 1.07 electrons, and the two across it 1.06 each on average. These counts move charge from anions to cations, so they compare only between sites with like neighbours, and to about 0.03 electron. In our tests such counts followed large changes of a gradient, but not always those of about 10%. In a few test crystals an s electron was worth about +3.6 mm/s of shift, and a p electron −0.4."]}, "run_times": {"this_property": ["r²SCAN single point with electric field gradients (10 atoms, 1,960 k-points): 30 s on 16 vCPUs (AMD EPYC).", "r²SCAN single point with electric field gradients (10 atoms, 800 k-points): 53 s on 4 vCPUs (AMD EPYC).", "r²SCAN single point (10 atoms, 384 k-points): 49 s on 4 vCPUs (AMD EPYC).", "Together these used 15 vCPU-minutes."]}}